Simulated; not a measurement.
{"formula": "SrEuAg2S2F2", "space_group": "P4mm", "property": "orbital make-up of the electronic states", "method": {"name": "r²SCAN, with Löwdin's projections of the states", "program": "our DFT code", "known_error": "In our tests on 61 crystals, our DFT code and VASP agreed within 0.05 eV on a centre and 1 point on a share nine times in ten, but another choice of orbitals often changes a share by 10 to 60% of itself, and typically moves a centre by 0.1 eV, or by 0.3 for an early metal's d and 0.7 for a metal's p."}, "notes": ["Our DFT code projects the states on free atoms' orbitals, made orthogonal by Löwdin's method, and our own script averages over energy, so counts and shares are approximate.", "A shell's centre is the mean energy of the middle 80% of its filled states, over all its element's atoms, and its marks are the means around their 10% and 90% points. Its count includes its share of the bonds, so a formally empty shell has one too.", "What a shell has below the lowest energy that is counted, as in the 2s bands of N, O and F, is left out, so its count can be short.", "Energies are from the Fermi level, and states are counted down to −12 eV. A shell may have gaps between its marks, so its centre is a mean and needn't be a level. Weight in a distant band can pull a mark far out, and the centre too.", "Densities of states are of both spins, and are converged to about 5%, except beside narrow peaks and in dips. Those at the Fermi level are averaged over about 0.1 eV, so beside a steep edge they take in its tail.", "The rest of the states lies in shells that aren't named, such as most elements' outer s, or in no orbital, as between the atoms. Most metals' empty p shells aren't projected on, so their neighbours' counts and shares take in part of that weight.", "The empty d shell of Sr is projected on for the shares, and not for the counts.", "The d shells of Sr and Eu are wide enough to take in part of the neighbours' states, so their weight in the filled states and at the Fermi level can be too high.", "These states are calculated without spin–orbit coupling, which would split Eu 4f.", "The remaining notes are on the crystal's structure and ground state.", "r²SCAN can make the volume of a compound of divalent Eu 5% too small.", "r²SCAN can choose the wrong magnetic order in a metal."], "caution": "The crystal's structure or ground state is in some doubt; see the notes after the results.", "structure": {"cell": {"a": 4.041, "c": 9.114}, "sites": [["Ag", "2c", 0.5, 0, 0], ["Sr", "1a", 0, 0, 0.3468], ["Eu", "1b", 0.5, 0.5, 0.6622], ["S", "1a", 0, 0, 0.8026], ["S", "1b", 0.5, 0.5, 0.1966], ["F", "2c", 0.5, 0, 0.5049]], "relaxed_in": "r²SCAN", "starting_structure": "a calculated one from the Open Quantum Materials Database"}, "values": {"filled_shells": {"Ag 4d": {"electrons_per_atom": 9.8, "centre_eV": -5.48, "lower_mark_eV": -6.6, "upper_mark_eV": -3.5}, "Eu 5d": {"electrons_per_atom": 0.9, "centre_eV": -5.68, "lower_mark_eV": -7.6, "upper_mark_eV": -2.6}, "Eu 4f": {"electrons_per_atom": 6.9, "centre_eV": -0.17, "lower_mark_eV": -0.3, "upper_mark_eV": -0.1}, "S 3p": {"electrons_per_atom": 5.0, "centre_eV": -4.22, "lower_mark_eV": -6.6, "upper_mark_eV": -2.5}, "F 2p": {"electrons_per_atom": 5.6, "centre_eV": -7.08, "lower_mark_eV": -7.7, "upper_mark_eV": -6.4}}, "states_at_the_fermi_level_per_eV_per_atom": null, "mean_states_per_eV_per_atom_in_ranges_from_the_fermi_level": {"−1.5 to 0 eV": 0.58, "−0.3 to 0 eV": 2.92, "0 to 0.3 eV": 0.07, "0 to 1.5 eV": 0.2}, "shares_at_the_fermi_level_percent": {"Eu 4f": 95, "S 3p": 2, "Eu 5d": 1, "the rest": 2}, "states_at_the_fermi_level_per_eV_per_atom_of_its_element": null}, "ground_state": {"method": "r²SCAN", "program": "our DFT code", "energy_above_hull_meV_per_atom": 31, "magnetic_order": "ferromagnetic", "kind_of_order_is_decided_in_this_method": false}, "notes_on_the_results": {"notes": ["No value is given for the states at the Fermi level, since the states vary too steeply with energy there for an average to describe them.", "Within 1.5 eV of the Fermi level the density of states, per eV and atom and averaged over about 0.1 eV, is highest (3.48) at −0.15 eV. It stays above half of that from −0.28 to −0.03 eV. Unaveraged, it is under 0.002, as in a gap or a very light band, from about −2.04 to −0.39 eV.", "The remaining notes are on the crystal's structure and ground state.", "The magnetic order is undecided, since the lowest states are too close to rank with confidence.", "r²SCAN puts europium's filled 4f states too high, which often closes a gap, and then makes its magnetic order unreliable. In that functional the crystal's electrons nearly fill whole bands, so the real one may well be a semiconductor."]}, "run_times": {"this_property": ["Our DFT code, r²SCAN single point with density of states, 2 runs (8 atoms, 324 k-points, 2,048-point k-mesh for the density of states, spin-polarised): 33 to 60 s each on 16 vCPUs.", "Of these, the runs added for the analysis of the shells (methods run: r²SCAN) used 8.8 vCPU-minutes.", "Of these, the runs added for the analysis of the Fermi level (methods run: r²SCAN) used 16 vCPU-minutes.", "A calculation may also rest on runs that weren't added for it."]}}